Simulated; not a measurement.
{"formula": "BaTe2", "space_group": "I4/mcm", "property": "Seebeck coefficient against doping and temperature", "of": {"carriers": "holes"}, "method": {"name": "Boltzmann equation at a constant relaxation time, on r²SCAN's bands with spin–orbit coupling and without rVV10", "program": "The DFT code and BoltzTraP2 26.3.1", "known_error": "In our tests on 18 doped crystals with gaps under 1 eV in r²SCAN, it missed 76 measured coefficients by 24 μV/K in the median, and nine in ten by under 100."}, "notes": ["BoltzTraP2 interpolated the bands from 334 k-points that symmetry leaves distinct, and misses further points near the edges by about 1 meV.", "Each mass is that of one parabolic band with as many holes and the same conductivity or Seebeck coefficient. Those are of the holes alone, and count the undoped crystal's own among them.", "The values without an axis are for grains of all orientations side by side.", "While one sign of carrier conducts, the coefficient depends on how the relaxation time changes with energy, and not on its length. The second set of values has scattering in proportion to the density of states, which in doped crystals missed measurements by more, nearly always falling short, and sometimes had the wrong sign.", "The highest power factor is sought among the dopings of 10¹⁷ to 10²¹ per cm³ that give the coefficient the carriers' own sign, and leave the Fermi level within 0.5 eV of the gap.", "Doping only moves the Fermi level in the static crystal's bands, which is crude at 10²¹ per cm³. Phonon drag and polarons are left out, and whether the crystal can be so doped or so heated isn't calculated.", "The remaining notes are on the crystal's structure and ground state.", "Without spin–orbit coupling, a narrow gap in r²SCAN+rVV10 of a compound of Sb, Te, Hg or Tl can be too wide as well as too narrow."], "caution": "Some of these results are doubtful; see the notes after them.", "structure": {"cell": {"a": 7.204, "c": 8.925}, "sites": [["Ba", "4a", 0, 0, 0.25], ["Te", "8h", 0.1368, 0.6368, 0]], "relaxed_in": "r²SCAN+rVV10", "starting_structure": "a calculated one from the Materials Project"}, "values": {"net_doping_per_cm3": [1e+18, 1e+19, 1e+20, 1e+21], "seebeck_coefficient_microvolt_per_K": {"300 K": [417, 226, 78, 25], "600 K": [500, 317, 143, 48], "900 K": [106, 344, 193, 68]}, "seebeck_coefficient_with_scattering_by_density_of_states_microvolt_per_K": {"300 K": [363, 177, 43, 12], "600 K": [450, 258, 87, 16], "900 K": [364, 302, 125, 21]}, "seebeck_coefficient_by_axis_microvolt_per_K": {"a": {"300 K": [418, 226, 79, 27], "600 K": [502, 318, 144, 50], "900 K": [108, 346, 195, 70]}, "c": {"300 K": [412, 221, 70, -21], "600 K": [485, 301, 121, -21], "900 K": [82, 312, 155, 2]}}, "conductivity_over_relaxation_time_1e18_per_ohm_m_s": {"300 K": [0.064, 0.63, 5.8, 38], "600 K": [0.06, 0.59, 5.5, 37], "900 K": [0.19, 0.57, 5.1, 36]}, "conductivity_over_relaxation_time_by_axis_1e18_per_ohm_m_s": {"a": {"300 K": [0.088, 0.87, 8.1, 55], "600 K": [0.083, 0.82, 7.7, 54], "900 K": [0.27, 0.8, 7.2, 52]}, "c": {"300 K": [0.015, 0.15, 1.3, 2.8], "600 K": [0.013, 0.13, 1.1, 2.8], "900 K": [0.039, 0.11, 0.92, 2.7]}}, "undoped_seebeck_coefficient_microvolt_per_K": {"600 K": -24, "900 K": -21}, "undoped_seebeck_coefficient_with_scattering_by_density_of_states_microvolt_per_K": {"600 K": 495, "900 K": 347}, "undoped_seebeck_coefficient_by_axis_microvolt_per_K": {"a": {"600 K": -23, "900 K": -20}, "c": {"600 K": -46, "900 K": -39}}, "undoped_conductivity_over_relaxation_time_1e18_per_ohm_m_s": {"600 K": 0.01, "900 K": 0.18}, "undoped_conductivity_over_relaxation_time_by_axis_1e18_per_ohm_m_s": {"a": {"600 K": 0.014, "900 K": 0.26}, "c": {"600 K": 0.0023, "900 K": 0.037}}, "undoped_carriers_of_each_sign_per_cm3": {"600 K": 9.3e+16, "900 K": 1.9e+18}, "fermi_level_below_the_valence_band_top_eV": {"300 K": [-0.06, 0.01, 0.13, 0.45], "600 K": [-0.18, -0.05, 0.11, 0.44], "900 K": [-0.25, -0.14, 0.07, 0.43]}, "conductivity_mass_in_electron_masses": {"300 K": [0.44, 0.45, 0.49, 0.74], "600 K": [0.48, 0.48, 0.51, 0.76], "900 K": [0.52, 0.52, 0.56, 0.79]}, "seebeck_mass_in_electron_masses": {"300 K": [0.55, 0.56, 0.58, 0.84], "600 K": [0.58, 0.58, 0.61, 0.81], "900 K": [0.62, 0.62, 0.65, 0.78]}, "highest_power_factor_over_relaxation_time_1e10_W_per_m_K2_s": {"300 K": 3.9, "600 K": 11, "900 K": 21}, "doping_at_that_power_factor_per_cm3": {"300 K": 4e+19, "600 K": 1e+20, "900 K": 3e+20}, "seebeck_coefficient_at_that_power_factor_microvolt_per_K": {"300 K": 129, "600 K": 122, "900 K": 126}, "gap_of_these_bands_eV": 0.7}, "ground_state": {"method": "r²SCAN+rVV10", "program": "dft", "energy_above_hull_meV_per_atom": 0, "magnetic_order": "none"}, "notes_on_the_results": {"notes": ["The undoped crystal's own electrons and holes change the coefficient by 10 μV/K or more up to 10¹⁸ per cm³ at 600 K and up to 10¹⁹ at 900 K, and the second set's often at heavier doping and lower temperature too. Those values hang on the gap, and on giving electrons and holes the same relaxation time. r²SCAN usually makes a gap too narrow. HSE06 gives these bands a gap of 1.06 eV.", "The bands have a gap of 0.70 eV, against a gap of 0.75 eV without spin–orbit coupling.", "Within 0.3 eV of their top, the valence bands have maxima at the zone-boundary point k = (0, 0, 1) (one valley). Here k is in the reciprocal axes of the conventional cell. Valleys with a barrier of under 15 meV between them count as one.", "The undoped values hang on the gap, and the coefficient above all on the assumption that electrons and holes have the same relaxation time. At 600 and 900 K the two sets disagree even in its sign, so the bands alone don't settle it. At 600 K they hold only for a perfect crystal, since a real one's defects can outnumber so few carriers. At 300 K the gap is too wide for the sums to give them.", "The remaining notes are on the crystal's structure and ground state.", "Learned potentials relaxed some other structures of this formula and put them higher, and DFT didn't calculate them, so one may still be lower."]}, "run_times": {"this_property": ["r²SCAN single point, 2 runs (6 atoms): 7 s (75 k-points) and 7 s (192 k-points) on 4 vCPUs (AMD EPYC).", "r²SCAN single point with band energies, 2 runs (6 atoms, 5×5×5 k-mesh): 7 s (bands at 11 k-points) and 12 s (bands at 59 k-points) on 4 vCPUs (AMD EPYC).", "r²SCAN+SOC single point with band energies, 3 runs (6 atoms, 72 k-points): from 11 s (bands at 27 k-points) to 41 s (bands at 206 k-points) on 16 vCPUs (AMD EPYC), summing to 79 s.", "BoltzTraP2, band interpolation and Boltzmann transport (6 atoms, 5 bands, 334 irreducible k-points): 5 s on 4 vCPUs (Intel Xeon).", "BoltzTraP2, band interpolation and search for valleys (6 atoms, 5 bands, 334 irreducible k-points): 2 s on 4 vCPUs (Intel Xeon).", "Together these used 24 vCPU-minutes."]}}